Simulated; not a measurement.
{"formula": "Sn7TeBr12", "space_group": "R-3", "property": "Mössbauer parameters", "of": {"nucleus": "119Sn"}, "method": {"name": "r²SCAN+rVV10", "program": "dft", "known_error": "In our tests its isomer shifts missed 27 measured ones by 0.12 mm/s on average, and its splittings were typically a quarter off, and too large for tin(II)."}, "notes": ["The parameters are for atoms at rest. Velocities are for the γ ray of 23.87 keV. The splitting has the sign of eQVzz, for the excited level's tabulated quadrupole moment Q of −132 mb (Stone, IAEA, INDC(NDS)-0833, 2021). A site's number counts its element's sites in the structure's order.", "The isomer shift is against CaSnO₃ or SnO₂, from the density at the nucleus by a straight line that is fitted to the measured shifts of 27 sites. How well it ranks similar crystals hasn't been tested.", "Spin–orbit coupling is left out, which can move the gradients at and beside Sn and Te. In our tests it moved some heavy elements' by next to nothing, and Bi's in Bi₂Se₃ by over half.", "The remaining notes are on the crystal's structure and ground state.", "The gap of a halide in r²SCAN+rVV10 is typically 25 to 35% too narrow, by our tests.", "With spin–orbit coupling a gap in r²SCAN+rVV10 is usually too narrow, so it needn't be nearer the real one than the gap without."], "structure": {"cell": {"a": 15.578, "c": 10.427}, "sites": [["Sn", "3a", 0, 0, 0], ["Sn", "18f", 0.0531, 0.1843, 0.3247], ["Te", "3b", 0, 0, 0.5], ["Br", "18f", 0.0376, 0.173, 0.8364], ["Br", "18f", 0.0401, 0.5952, 0.1504]], "relaxed_in": "r²SCAN+rVV10", "starting_structure": "a calculated one from the Alexandria database"}, "values": {"sites": {"Sn1": {"isomer_shift_mm_per_s": 4.27, "quadrupole_splitting_mm_per_s": 0.04, "Vzz_1e21_V_per_m2": -0.51, "asymmetry": 0, "Vzz_axis": "along c"}, "Sn2": {"isomer_shift_mm_per_s": 4.02, "quadrupole_splitting_mm_per_s": 0.34, "Vzz_1e21_V_per_m2": -4.07, "asymmetry": 0.37, "Vzz_axis": "along its bonds to Br and Te"}}, "mean_isomer_shift_mm_per_s": 4.06}, "ground_state": {"method": "r²SCAN+rVV10", "program": "dft", "energy_above_hull_meV_per_atom": 63, "magnetic_order": "none"}, "notes_on_the_results": {"notes": ["By Löwdin's projections, Sn1's valence shell holds 1.98 s and 1.45 p electrons, of which the p orbital along the axis of Vzz holds 0.49 electrons, and the two across it 0.48 each on average; Sn2's valence shell holds 1.94 s and 1.53 p electrons, of which the p orbital along the axis of Vzz holds 0.55 electrons, and the two across it 0.49 each on average. These counts move charge from anions to cations, so they compare only between sites with like neighbours, and to about 0.03 electron. In our tests an imbalance of under 0.2 electron followed the gradient poorly. In a few test crystals an s electron was worth about +3.6 mm/s of shift, and a p electron −0.4."]}, "run_times": {"this_property": ["r²SCAN+rVV10 single point with electric field gradients (20 atoms, 4×4×4 k-mesh): 6 s on 16 vCPUs (AMD EPYC).", "r²SCAN+rVV10 single point (20 atoms, 4×4×4 k-mesh): 8 s on 16 vCPUs (AMD EPYC).", "Together these used 3.7 vCPU-minutes."]}}